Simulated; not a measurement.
{"formula": "K2CaYbBi2", "space_group": "P-4m2", "property": "electric field gradients and quadrupole couplings", "method": {"name": "r²SCAN+rVV10", "program": "dft", "known_error": "In our tests on 74 crystals, 83 quadrupole couplings of various elements lay typically 10% from the measured ones, and within 25% four times in five, though small ones can be far off."}, "notes": ["The gradients are for atoms at rest. Vzz is the tensor's principal value of largest size. A coupling is the size of eQVzz/h, for the isotope's tabulated quadrupole moment Q (Stone, IAEA, INDC(NDS)-0833, 2021, and for Bi arXiv:2503.19488). The gradients are calculated with harder PAW data than usual, which can change the gradients at elements other than Bi by about a tenth.", "Spin–orbit coupling is left out, which can move the gradients at and beside Yb and Bi. In our tests it moved some heavy elements' by next to nothing, and Bi's in Bi₂Se₃ by over half.", "The remaining notes are on the crystal's structure and ground state.", "r²SCAN binds trivalent Yb too weakly, by about 0.6 eV for each Yb atom beyond its usual error, and divalent YbCl₂ by 0.4, in our tests against measurement.", "r²SCAN puts ytterbium's filled 4f states too high, so the real gap may be much wider than r²SCAN's.", "With spin–orbit coupling a gap in r²SCAN+rVV10 is usually too narrow, so it needn't be nearer the real one than the gap without."], "values": {"sites": {"K": {"Vzz_1e21_V_per_m2": -0.182, "asymmetry": 0.5, "isotope": "39K", "quadrupole_coupling_size_MHz": 0.265, "highest_NQR_line_MHz": 0.138}, "Ca": {"Vzz_1e21_V_per_m2": 1.17, "asymmetry": 0.0, "isotope": "43Ca", "quadrupole_coupling_size_MHz": 1.15, "highest_NQR_line_MHz": 0.246}, "Yb": {"Vzz_1e21_V_per_m2": null}, "Bi": {"Vzz_1e21_V_per_m2": 9.6, "asymmetry": 0.08, "Vzz_axis": "along c (towards a neighbouring K)", "isotope": "209Bi", "quadrupole_coupling_size_MHz": 98.0, "highest_NQR_line_MHz": 16.3}}}, "structure": {"cell": {"a": 5.319, "c": 8.406}, "sites": [["K", "2g", 0, 0.5, 0.3648], ["Ca", "1a", 0, 0, 0], ["Yb", "1b", 0.5, 0.5, 0], ["Bi", "2g", 0, 0.5, 0.7898]], "relaxed_in": "r²SCAN+rVV10", "starting_structure": "a calculated one from the Open Quantum Materials Database"}, "ground_state": {"method": "r²SCAN+rVV10", "program": "dft", "energy_above_hull_meV_per_atom": 7, "magnetic_order": "none"}, "notes_on_the_results": {"notes": ["In 10²¹ V/m², Vzz comes out as +5.83 (asymmetry 0.00) at Yb. That isn't given as a value, since the f shell may be partly filled, and this calculation can't be relied on for which of its orbitals are filled.", "By Löwdin's projections, Bi's p orbital along the axis of Vzz holds 1.41 electrons, and the two across it 1.44 each on average. These counts move charge from anions to cations, so they compare only between sites with like neighbours, and to about 0.03 electron. In our tests an imbalance of under 0.2 electron followed the gradient poorly.", "The remaining notes are on the crystal's structure and ground state.", "Spin–orbit coupling takes the ground state's density of states at the Fermi level from 0.00 to 2.48 per eV per atom."]}, "run_times": {"this_property": ["r²SCAN+rVV10 single point with electric field gradients (6 atoms, 150 k-points, 800 eV cutoff): 1.7 min on 4 vCPUs (Intel Xeon).", "r²SCAN+rVV10 single point (6 atoms, 150 k-points): 38 s on 4 vCPUs (Intel Xeon).", "Together these used 9.3 vCPU-minutes."]}}